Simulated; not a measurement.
{"material": "amorphous SiO₂/largely crystalline HfO₂ with an oxide layer of 75% Ti and 25% C", "family": "dipole layers between amorphous silica and largely crystalline hafnia", "design": {"dopant": "Ti", "codopant": "C", "share": 25}, "added_cations_1e14_per_cm2": {"C": 1.81, "Ti": 5.44}, "method": "Learned potentials made this structure. NEP89 quenched the two films, and PET-MAD relaxed them, and then, with every mass set to 25 u, melted the middle of the stack at 5000 K, held it at 3200 K for 4.5 ps, cooled it to 1400 K in 9 ps and then to 100 K, and relaxed it. r²SCAN at 500 eV (PAW, Γ point, dipole correction) then relaxed it for up to 12 steps, towards 0.12 eV/Å. Atoms tagged 0 stayed where the potentials put them, and those tagged 2 moved as one body. The undoped stacks' and crystalline oxides' values were calculated beforehand in the DFT code, with the same PAW files. A threshold shift is the vacuum step of a blank, which is the same stack with a layer of HfO₂, less this stack's. In trials with C alone, no chain of bonds joined the silica to the hafnia in 12 of 16 cells. The shift of such a cell is that of two separate faces with the oxide between them, and not of a bonded gate stack. About half of the carbon was free CO₂.", "check_against_measurements": "This method missed its check: for six elements, differences between mean shifts were 0.32 V off, where 0.25 was allowed and predicting no change gives 0.44. That supports a large change's direction, and not its size. The other quantities are unchecked. No measured shift was compared for C. Measured with Ti alone, in other stacks: about +0.25 V for 1 nm of its oxide (Maeng et al., Applied Physics Letters 96, 082905, 2010).", "limits": "There is no silicon channel, gate metal or fixed charge, and the layer was put at the interface by hand. The potentials have no explicit long-range electrostatics. PET-MAD's energies favour large dipoles more than r²SCAN's do, so it probably exaggerates differences between layers. The slab's free faces can set its gap. The melt's height is fixed by an assumed volume for each oxide, which the added thickness mostly repeats.", "note": "This is one small glass. Its step scatters from glass to glass by 0.6 to 1.2 V, depending on the layer, so only the mean of many is a prediction. A state's shares are as the DFT code divides it among the atoms, and another division would give other shares.", "zero_of_the_shifts": "The blank only adds HfO₂ to HfO₂, which should shift nothing, yet its vacuum step lies 0.26 ± 0.05 V from that of the stack with no layer, for an unknown cause. So the zero of these shifts is unsure by about that much, and those from the blank were mostly more negative than the measured ones. This layer's mean shift is negative from the blank and positive from the stack with no layer, so the calculation doesn't show which way it moves a threshold.", "threshold_shift_of_all_cells_V": {"mean": -0.143, "standard_error": 0.059, "cells": 124, "mean_from_the_stack_with_no_layer": 0.131}, "r2SCAN": {"vacuum_step_hafnia_less_silica_eV": -1.3, "slab_gap_eV": 3.612, "highest_filled_state_shares": {"O": 0.95, "Si": 0.0, "Hf": 0.04, "Ti": 0.01, "C": 0.0}, "lowest_empty_state_shares": {"O": 0.22, "Si": 0.0, "Hf": 0.1, "Ti": 0.68, "C": 0.0}, "threshold_shift_V": -0.39, "largest_force_left_eV_per_angstrom": 0.119, "dopants": {"C": {"effective_coordination_number": 2.0, "oxygen_bond_angstrom": 1.159, "share_of_its_oxygens_on_Si": 0.0, "share_of_its_oxygens_on_Hf": 0.25}, "Ti": {"effective_coordination_number": 4.14, "oxygen_bond_angstrom": 1.847, "share_of_its_oxygens_on_Si": 0.18, "share_of_its_oxygens_on_Hf": 0.64}}, "Si_O_Si_bridges": 46, "oxygens_on_one_Si": 4, "O_O_bonds": 0}, "structure_from_the_learned_potentials": {"cell_angstrom": [10.5, 10.5, 29.0], "elements": "O O O O O O O O O Si O O Si Si O Si Si Si O O O O O O O Si O O O O O Si O O O O O O O O O O Si Si Si O Si O O O Si O O O Si Si O O Si Si Si O Si O Si Si O O Si O Si Si O Hf O O O O O O O Hf Hf O O O Hf Hf O Hf O O O Hf Hf O Hf O O O Hf O O O O O O Hf O O O O Hf O O Hf O Hf Hf O O O O Hf O Hf O O O O O Hf O Hf Hf O Hf Hf O Hf O Hf O O O O O O Ti O O Ti O C C Ti O O Ti O Ti Ti O O O O O O", "tags": "100100010010101110101101110110001101111000110010000000101110111110110000222121121221112121122211111112121211212221111122122112111222221221222122111111111111111111111111", "positions_angstrom": [[2.435, 2.498, 10.081], [7.977, 2.748, 6.767], [0.426, 9.484, 7.349], [2.63, 9.338, 12.3], [2.584, 2.646, 5.639], [4.185, 0.449, 6.101], [9.515, 9.741, 5.163], [1.718, 5.752, 9.867], [2.039, 4.202, 7.666], [7.746, 1.691, 7.963], [0.052, 9.605, 12.038], [6.371, 1.012, 7.506], [2.592, 1.073, 9.335], [0.568, 9.525, 5.723], [5.808, 4.085, 13.288], [5.391, 5.272, 9.606], [1.95, 5.751, 11.486], [9.56, 9.828, 8.137], [6.414, 10.298, 10.187], [1.297, 8.131, 5.226], [8.564, 6.083, 10.062], [4.129, 0.653, 9.527], [8.597, 4.931, 5.526], [8.152, 8.218, 11.539], [7.566, 2.1, 9.518], [2.498, 2.648, 11.698], [0.085, 3.268, 6.138], [7.608, 5.874, 12.565], [6.085, 6.543, 10.454], [8.351, 9.051, 7.382], [9.152, 0.88, 7.967], [5.559, 10.349, 6.759], [3.961, 2.434, 12.355], [0.761, 6.249, 12.472], [2.138, 6.81, 7.401], [1.652, 10.477, 10.085], [9.588, 9.313, 9.646], [6.431, 2.044, 11.801], [2.109, 4.186, 11.984], [9.245, 4.48, 8.109], [2.243, 1.184, 7.792], [7.773, 6.522, 7.477], [7.574, 6.723, 11.184], [3.82, 8.262, 11.948], [9.147, 3.828, 6.601], [1.614, 5.299, 5.343], [5.336, 3.211, 12.016], [8.038, 7.598, 5.14], [1.598, 0.23, 5.39], [6.657, 4.666, 8.736], [1.607, 3.85, 6.147], [4.051, 5.562, 8.659], [10.165, 6.702, 6.506], [6.602, 9.758, 5.619], [7.191, 1.107, 10.747], [1.216, 6.734, 6.066], [0.431, 1.199, 17.688], [9.437, 10.483, 19.373], [5.02, 9.804, 9.537], [2.69, 1.112, 6.222], [6.848, 5.204, 13.849], [3.243, 6.73, 11.782], [9.158, 9.466, 11.193], [4.34, 8.681, 10.454], [1.486, 10.305, 11.702], [8.066, 5.465, 8.657], [5.036, 4.143, 10.722], [8.463, 0.412, 11.466], [8.619, 6.443, 6.104], [5.19, 9.317, 7.99], [2.451, 5.576, 8.414], [8.099, 9.102, 5.77], [5.439, 3.963, 22.043], [3.97, 7.464, 23.43], [2.674, 2.217, 23.805], [1.429, 5.791, 20.155], [5.116, 9.213, 23.856], [6.714, 5.647, 20.151], [6.733, 7.264, 18.146], [7.969, 3.965, 21.853], [6.03, 2.528, 16.036], [6.556, 5.713, 22.334], [1.305, 2.216, 22.33], [4.002, 2.308, 20.317], [9.263, 5.477, 19.766], [4.13, 5.727, 16.468], [1.306, 9.215, 22.328], [0.267, 5.777, 18.389], [10.367, 2.213, 23.857], [2.077, 0.784, 16.634], [9.786, 2.483, 13.441], [2.675, 9.218, 23.803], [2.673, 5.719, 23.804], [3.969, 0.463, 23.433], [2.866, 3.903, 19.745], [6.782, 2.349, 20.331], [5.236, 5.596, 18.27], [4.232, 9.121, 19.97], [9.59, 4.552, 17.2], [4.23, 7.528, 18.209], [7.546, 0.611, 19.624], [2.719, 7.465, 21.846], [1.45, 9.145, 20.209], [5.114, 5.713, 23.855], [2.719, 0.541, 18.582], [7.924, 5.716, 23.809], [10.168, 7.049, 15.364], [7.904, 3.902, 19.638], [0.189, 3.966, 22.044], [8.716, 1.957, 15.991], [0.19, 7.466, 22.042], [10.368, 9.215, 23.856], [9.22, 7.465, 23.436], [8.474, 2.25, 18.529], [1.282, 2.328, 20.252], [5.666, 9.006, 18.329], [9.906, 9.765, 16.308], [3.146, 7.684, 16.392], [3.968, 3.962, 23.434], [7.97, 0.465, 21.851], [6.989, 9.069, 20.084], [7.926, 2.217, 23.81], [7.971, 7.464, 21.851], [2.912, 4.114, 16.481], [2.424, 7.161, 14.632], [6.557, 2.215, 22.335], [1.762, 7.17, 17.885], [1.652, 4.229, 18.038], [5.082, 8.634, 16.176], [2.719, 0.465, 21.847], [5.441, 0.465, 22.043], [9.222, 0.464, 23.434], [0.191, 0.465, 22.039], [1.305, 5.716, 22.33], [2.822, 7.531, 19.74], [5.116, 2.214, 23.86], [6.557, 9.214, 22.333], [0.816, 0.507, 19.593], [5.443, 7.464, 22.042], [9.219, 3.964, 23.437], [7.925, 9.217, 23.808], [8.039, 7.202, 19.658], [2.717, 3.965, 21.849], [10.367, 5.715, 23.858], [6.01, 6.373, 14.593], [5.0, 8.433, 13.058], [4.189, 3.833, 18.164], [1.622, 1.363, 12.266], [5.986, 8.166, 14.648], [7.53, 10.196, 17.654], [7.692, 8.459, 15.148], [9.1, 0.698, 17.225], [3.157, 2.237, 15.953], [10.475, 1.909, 14.154], [5.926, 1.561, 15.402], [0.964, 6.221, 14.329], [0.71, 1.323, 14.85], [7.835, 4.542, 14.949], [8.209, 3.694, 16.544], [2.531, 9.524, 16.116], [9.127, 8.174, 16.292], [4.015, 0.593, 19.96], [6.958, 4.405, 17.877], [5.529, 0.508, 18.898], [3.956, 5.699, 19.869], [5.813, 0.604, 14.768], [9.405, 7.444, 18.099], [1.491, 4.704, 15.157]]}, "structure_after_r2SCAN": {"cell_angstrom": [10.5, 10.5, 29.0], "elements": "O O O O O O O O O Si O O Si Si O Si Si Si O O O O O O O Si O O O O O Si O O O O O O O O O O Si Si Si O Si O O O Si O O O Si Si O O Si Si Si O Si O Si Si O O Si O Si Si O Hf O O O O O O O Hf Hf O O O Hf Hf O Hf O O O Hf Hf O Hf O O O Hf O O O O O O Hf O O O O Hf O O Hf O Hf Hf O O O O Hf O Hf O O O O O Hf O Hf Hf O Hf Hf O Hf O Hf O O O O O O Ti O O Ti O C C Ti O O Ti O Ti Ti O O O O O O", "tags": "100100010010101110101101110110001101111000110010000000101110111110110000222121121221112121122211111112121211212221111122122112111222221221222122111111111111111111111111", "positions_angstrom": [[2.316, 2.527, 10.073], [7.977, 2.748, 6.767], [0.426, 9.484, 7.349], [2.482, 9.414, 12.214], [2.584, 2.646, 5.639], [4.185, 0.449, 6.101], [9.515, 9.741, 5.163], [1.638, 5.723, 9.809], [2.039, 4.202, 7.666], [7.746, 1.691, 7.963], [-0.082, 9.619, 12.05], [6.371, 1.012, 7.506], [2.498, 1.096, 9.348], [0.568, 9.525, 5.723], [5.612, 4.101, 13.174], [5.371, 5.246, 9.581], [1.736, 5.761, 11.432], [9.56, 9.828, 8.137], [6.294, 10.26, 10.205], [1.297, 8.131, 5.226], [8.492, 6.071, 10.092], [4.021, 0.635, 9.569], [8.597, 4.931, 5.526], [8.048, 8.229, 11.514], [7.513, 2.07, 9.519], [2.317, 2.687, 11.688], [0.085, 3.268, 6.138], [7.41, 5.965, 12.593], [5.998, 6.533, 10.435], [8.351, 9.051, 7.382], [9.152, 0.88, 7.967], [5.559, 10.349, 6.759], [3.786, 2.448, 12.316], [0.418, 6.263, 12.225], [2.138, 6.81, 7.401], [1.476, 10.552, 10.062], [9.522, 9.311, 9.646], [6.268, 2.001, 11.768], [1.928, 4.223, 11.991], [9.245, 4.48, 8.109], [2.243, 1.184, 7.792], [7.773, 6.522, 7.477], [7.47, 6.74, 11.173], [3.589, 8.285, 11.822], [9.147, 3.828, 6.601], [1.614, 5.299, 5.343], [5.178, 3.174, 11.941], [8.038, 7.598, 5.14], [1.598, 0.23, 5.39], [6.657, 4.666, 8.736], [1.607, 3.85, 6.147], [4.051, 5.562, 8.659], [10.165, 6.702, 6.506], [6.602, 9.758, 5.619], [7.071, 1.083, 10.733], [1.216, 6.734, 6.066], [-0.408, 1.478, 17.492], [8.578, 10.741, 19.131], [4.911, 9.786, 9.522], [2.69, 1.112, 6.222], [6.507, 5.3, 13.778], [2.992, 6.767, 11.772], [9.047, 9.472, 11.178], [4.152, 8.625, 10.33], [1.31, 10.374, 11.679], [8.066, 5.465, 8.657], [4.951, 4.08, 10.624], [8.347, 0.411, 11.462], [8.619, 6.443, 6.104], [5.19, 9.317, 7.99], [2.451, 5.576, 8.414], [8.099, 9.102, 5.77], [4.558, 4.231, 21.823], [3.088, 7.731, 23.211], [1.792, 2.484, 23.586], [0.593, 6.054, 19.96], [4.235, 9.481, 23.636], [5.89, 5.9, 19.937], [5.934, 7.502, 17.95], [7.087, 4.232, 21.633], [5.249, 2.797, 15.849], [5.674, 5.981, 22.114], [0.424, 2.484, 22.111], [3.15, 2.532, 20.149], [8.442, 5.791, 19.634], [3.386, 5.935, 16.297], [0.425, 9.483, 22.108], [-0.511, 6.004, 18.242], [9.486, 2.481, 23.637], [1.201, 0.958, 16.405], [9.259, 2.943, 13.125], [1.793, 9.486, 23.583], [1.791, 5.987, 23.584], [3.088, 0.731, 23.213], [2.071, 4.142, 19.551], [5.97, 2.637, 20.106], [4.451, 5.839, 18.108], [3.389, 9.384, 19.779], [8.82, 4.599, 17.316], [3.436, 7.786, 18.023], [6.684, 0.886, 19.401], [1.838, 7.733, 21.626], [0.58, 9.399, 19.982], [4.233, 5.98, 23.636], [1.858, 0.765, 18.361], [7.042, 5.984, 23.59], [9.614, 7.2, 15.178], [7.128, 4.184, 19.425], [-0.692, 4.233, 21.824], [7.919, 2.085, 15.763], [-0.691, 7.733, 21.823], [9.486, 9.483, 23.636], [8.339, 7.732, 23.216], [7.59, 2.46, 18.265], [0.416, 2.602, 20.03], [4.881, 9.254, 18.089], [9.272, 9.972, 16.16], [2.404, 7.889, 16.195], [3.087, 4.23, 23.214], [7.088, 0.732, 21.632], [6.149, 9.33, 19.862], [7.044, 2.484, 23.591], [7.089, 7.731, 21.632], [2.214, 4.287, 16.324], [1.831, 7.291, 14.402], [5.675, 2.483, 22.116], [0.974, 7.403, 17.675], [0.92, 4.503, 17.829], [4.368, 8.762, 15.955], [1.838, 0.733, 21.627], [4.56, 0.733, 21.824], [8.34, 0.731, 23.215], [-0.691, 0.732, 21.82], [0.423, 5.984, 22.11], [1.995, 7.804, 19.527], [4.234, 2.482, 23.641], [5.676, 9.482, 22.113], [-0.036, 0.778, 19.378], [4.562, 7.732, 21.823], [8.338, 4.232, 23.218], [7.044, 9.485, 23.589], [7.225, 7.468, 19.457], [1.835, 4.233, 21.629], [9.485, 5.983, 23.638], [5.515, 6.375, 14.472], [4.783, 8.482, 12.895], [3.446, 4.043, 18.014], [1.41, 1.425, 12.26], [5.434, 8.171, 14.577], [6.689, 10.413, 17.421], [7.11, 8.59, 15.028], [8.29, 0.854, 17.019], [2.352, 2.384, 15.824], [9.825, 2.269, 13.863], [5.184, 1.808, 15.232], [0.383, 6.346, 14.092], [-0.08, 1.565, 14.584], [7.444, 4.717, 14.942], [7.486, 3.773, 16.505], [1.788, 9.721, 15.912], [8.577, 8.332, 16.093], [3.166, 0.824, 19.723], [6.167, 4.643, 17.691], [4.69, 0.757, 18.667], [3.115, 5.956, 19.665], [5.114, 0.833, 14.619], [8.635, 7.652, 17.885], [0.817, 4.838, 14.948]]}, "run_times": ["melt and quench of 2 cells with the learned potential PET-MAD, 64 runs (168 atoms): 2,254 to 6,858 s each on 4 vCPUs (AMD EPYC, Intel Xeon).", "r²SCAN relaxation, 124 runs (168 atoms): 97 to 1,110 s each on 16 vCPUs (AMD EPYC, Intel Xeon).", "HSE06 single point, 4 runs (168 atoms): 434 to 783 s each on 16 vCPUs (AMD EPYC, Intel Xeon)."]}